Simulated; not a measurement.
{"fragment": "CH", "formula": "CH", "covered_by": "Si*, 18 in the cell, or 15.6 a nm²", "face": "NiSi₂(111)", "about": "Part of a network of reactions for the thermal atomic layer deposition of NiSi2 on itself. The slab was cut from the crystal at rev-vdW-DF2's lattice (a = 5.437 Å), and is 10.9 Å thick, with its lowest 50% of atoms held and Si outermost. In rev-vdW-DF2 it had the lowest surface energy of 18 endings of 9 low-index faces that aren't polar, each in its smallest cell, at chemical potentials midway between those of the film's equilibria with its two neighbouring solids. In rev-vdW-DF2's tests of this slab with Cl, CO and an adatom, a finer k-mesh than the energies' moved an energy of adsorption by up to 0.02 eV (2.5%), a wider cell (where the site was the same) by 0.009 eV (1.1%), and more held layers by 0.01 eV (1.2%), where the percentages are of those energies' mean size.", "method": "Plane-wave PAW DFT in our DFT code. rev-vdW-DF2 made the structures and vibrations, from starts that learned potentials proposed, and r²SCAN+rVV10, optB88-vdW and RPBE are single points on those structures. optB88-vdW is close kin to rev-vdW-DF2, so their agreement shows little. RPBE has no dispersion, so it binds large fragments too weakly, to the slab and to each other. A star marks what is adsorbed. Energies are electronic, with no zero-point energy unless they say so. PET-MAD ran with D3 dispersion. The slab is Ni36Si72, with its lowest 54 atoms held, in a cell of 1.15 nm² by 27.5 Å, with a dipole correction. Its k-mesh is 2×2 shifted for structures and 3×3 shifted for energies, which are extrapolated from a Gaussian smearing of 0.2 eV. Each energy had a search for lower electronic states. rev-vdW-DF2's also tested for a magnet, and the other methods have spin only where it found one. In a bond or a structure the slab's atoms are marked (s) and the layer's (l), and z is from the slab's highest atom under the layer alone. Atoms count as bonded within 1.22 times the sum of their covalent radii plus 0.1 Å, and hollows of different stacking aren't told apart. Wavenumbers are with the slab held still, so by the reduced mass the stretch of a bond to one of its atoms is too low, by up to about half where that atom is much the lighter. The layer is held still too, so the stretch of a heavy atom's bond to one of its light atoms can be several times too low. The layer serves as the surface. Its atoms stay near their places in the lowest arrangement found in which all touch the slab, and none of the slab's moves by over about 1.8 Å. Each energy is taken against that layer alone. Whatever the equation names is added to the whole layer. Whether such a layer would form, or last at a process's temperature, isn't tested here.", "the_layer_alone_in_rev-vdW-DF2": {"copies_by_their_bonds": {"Si to 1 Ni and 3 Si": 9, "Si to 1 Si": 9}, "contacts_of_bonding_length_between_copies": {"Si–Si": 27}}, "known_errors": ["Against 9 binding energies of H, O and small molecules on Ru, Rh and Ir, derived from measurements, the mean absolute error was 0.33 eV (29% of the mean size) in rev-vdW-DF2, 0.49 (43%) in r²SCAN+rVV10, 0.33 (29%) in optB88-vdW and 0.29 (25%) in RPBE. In rev-vdW-DF2, all of them were too strong. RPBE's error is mostly that of NH₃ and two alkanes, which it binds too weakly or not at all. In rev-vdW-DF2, 7 differences between them of over 0.2 eV (0.61 on average) were 25% off, and 100% had the right sign. So rev-vdW-DF2 missed our pass mark (0.2 eV and 25%, with differences under 50% off and 85% right in sign). Trends between faces are barely tested. No measured case had a halogen, a precursor or a large ligand, or was on Mo or a compound.", "That check is of clean faces. Among spectators only two values were checked, water's binding among O on Ru and CO's barrier to burning among O on Rh (with 0.44 of a layer, against the measured 0.5), and the mean absolute error was 0.18 eV (20% of the mean size) in rev-vdW-DF2, 0.33 (37%) in r²SCAN+rVV10, 0.18 (21%) in optB88-vdW and 0.27 (30%) in RPBE. These are too few for a pass.", "A lower arrangement may exist. A fragment that is no step's reactant has seldom had such a start.", "Of 161 random states and tops on covered faces, a search twice as long from another seed found one lower by over 0.1 eV for 29 (18%), by 1.12 eV at most, and only a higher one for 25. It found one for 1 of the 2 that had none.", "In 14 random cases with no spin in the narrower cells, VASP's r²SCAN+rVV10 gave the saddles' heights over their two ends within 0.008 eV of this program's on average (1.0% of their mean size), and 0.04 eV at worst."], "search": "The learned potential PET-MAD relaxed 32 starts, and then 16 changes to the lowest. Another learned potential relaxed the lowest again, with more starts. DFT relaxed 3 of the proposed structures.", "reaction": "CH4(g) → CH* + 1.5 H2(g)", "its_energy_eV": {"covered": {"rev-vdW-DF2": 1.99, "r²SCAN+rVV10": 2.18, "optB88-vdW": 1.91, "RPBE": 2.47, "range": "0.56 eV, 26% of their mean size (0.27 eV without RPBE)", "signs": "agree"}, "clean": {"rev-vdW-DF2": 1.87, "r²SCAN+rVV10": 2.12, "optB88-vdW": 1.8, "RPBE": 2.16}}, "rise_from_the_clean_face_eV": {"rev-vdW-DF2": 0.13, "r²SCAN+rVV10": 0.06, "optB88-vdW": 0.11, "RPBE": 0.32, "range": "0.26 eV, 168% of their mean size (0.07 eV without RPBE)", "signs": "agree"}, "in_rev-vdW-DF2": {"bonded": "C to 3 Si", "bonded_on_the_clean_face": "C to 1 Ni and 2 Si", "bonds_to_the_slab_Å": {"C1–Si(l)": [1.86, 1.91, 1.95]}, "own_bonds_Å": {"C1–H2": 1.1}, "bader_charge_e": -1.91, "bader_charges_e": {"C1": -1.96, "H2": 0.05}, "work_function_eV": {"the_layer_alone": 4.77, "with_it": 4.61}, "wavenumbers_cm-1": "422 518 663 852 945 2934", "structure_Å": "C1 0.00 0.00 2.99; H2 0.65 -0.13 3.88; Si(l) -1.69 -0.87 3.45; Si(l) 0.57 -1.30 1.72; Si(l) 0.35 1.64 2.19"}, "doubts": ["Some of these results are doubtful; see the notes after them."], "notes_on_the_results": {"doubts": ["CH* moves distant atoms of the slab or the layer by up to 0.6 Å, so its energy may include a change of the face itself.", "In rev-vdW-DF2 1 of 3 starts of CH* didn't stay as they were. The lowest of those moved an atom of the surface by 2.0 Å, 0.27 eV above the given state."]}, "run_times": ["a search for a fragment's layers with the learned potential PET-MAD (129 atoms): 3,088 s on 16 vCPUs (AMD EPYC).", "anneals by molecular dynamics, and relaxations with a learned potential, and not DFT (126 atoms): 99 s on one shared H100.", "relaxations with a learned potential, and not DFT, 2 runs (126 to 128 atoms): 1 to 7 s each on one shared H100.", "rev-vdW-DF2 relaxation of a slab in our DFT code, 5 runs (126 to 128 atoms): 89 to 255 s each on 16 vCPUs (AMD EPYC, Intel Xeon).", "rev-vdW-DF2 single point on a slab in our DFT code, with a search for lower electronic states, 3 runs (126 to 128 atoms): 58 to 581 s each on 16 vCPUs (AMD EPYC, Intel Xeon).", "a search for a fragment's poses with the learned potential PET-MAD (128 atoms): 256 s on 16 vCPUs (AMD EPYC).", "r²SCAN+rVV10 single point on a slab in our DFT code, with a search for lower electronic states, 2 runs (126 to 128 atoms): 204 to 252 s each on 16 vCPUs (AMD EPYC).", "optB88-vdW single point on a slab in our DFT code, with a search for lower electronic states, 2 runs (126 to 128 atoms): 68 to 95 s each on 16 vCPUs (AMD EPYC).", "RPBE single point on a slab in our DFT code, with a search for lower electronic states, 2 runs (126 to 128 atoms): 57 to 111 s each on 16 vCPUs (AMD EPYC, Intel Xeon).", "rev-vdW-DF2 force constants of an adsorbate by finite differences in our DFT code (128 atoms): 172 s on 16 vCPUs (AMD EPYC)."]}